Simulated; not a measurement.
{"formula": "TbRhIn", "space_group": "P-62m", "property": "surface energy and work function", "of": {"face": "(1 0 -1 0)", "termination": "Tb, with Rh at 0.48 Å beneath it as cut"}, "method": {"name": "r²SCAN on a slab", "program": "our DFT code", "known_error": "In our r²SCAN tests, work functions were 0.2 eV too low on average and up to 0.7 (37 faces of 16 crystals), and five elements' mean surface energies within 21% of measurement; compounds' are untested."}, "notes": ["The surface stress is rough: in our test on one face of a metal, it went from 0.8 to 1.9 N/m with the mesh and the thickness.", "The cut breaks 13.6 Tb–In (3.20 Å), 13.6 Tb–Rh (3.00 Å) and 6.8 Rh–In (2.83 Å) bonds per nm², for the two new faces together.", "The slab is bare and stoichiometric. A learned potential (PET-OMat) chose its cut and starting positions, from which r²SCAN relaxed it. A reconstruction may have been missed, and no other thickness was tried.", "The remaining notes are on the crystal's structure and ground state.", "A real form can lie above another if it is made at high pressure or temperature. DFT can also misrank two forms, as r²SCAN puts rutile above anatase, and hcp Co above bcc.", "Tb is calculated as trivalent, with its 4f electrons held in the core, so their moment and levels are left out. Its PAW file is pslibrary's, regenerated with an added f projector that was set by agreement with VASP."], "caution": "The crystal's structure or ground state is in some doubt; see the notes after the results.", "structure": {"cell": {"a": 7.483, "c": 3.921}, "sites": [["Tb", "3f", 0.4074, 0, 0], ["Rh", "1a", 0, 0, 0], ["Rh", "2d", "1/3", "2/3", 0.5], ["In", "3g", 0.7447, 0, 0.5]], "relaxed_in": "r²SCAN", "starting_structure": "a measured one from the Crystallography Open Database", "slab": {"atoms": 18, "thickness_A": 13.0, "surface_cell": {"a": 3.92, "b": 7.48, "gamma": 90.0}}}, "values": {"surface_energy_J_per_m2": 1.33, "work_function_eV": 3.28, "tensile_surface_stress_averaged_over_directions_N_per_m": 0.8, "outer_atoms_move_out_from_slab_middle_A": {"Tb": -0.24}}, "ground_state": {"method": "r²SCAN", "program": "our DFT code", "energy_above_hull_meV_per_atom": 6, "magnetic_order_without_4f_moments": "none"}, "notes_on_the_results": {"notes": ["The remaining notes are on the crystal's structure and ground state.", "The crystal lies 6 meV per atom above another structure of this formula, one built by analogy with a form of LuRhIn, in space group Pnma."]}, "run_times": {"this_property": ["The learned potential PET-OMat, first guess at the structure, which DFT may not use (9 atoms): 9 s on 4 vCPUs (Intel Xeon).", "The learned potential PET-OMat, screening and relaxations of candidate slabs, 3 runs (at most 112 atoms): from 26 s (1 face) to 3.5 min (10 faces) on 16 vCPUs, summing to 4.5 min.", "Our DFT code, r²SCAN relaxation in a fixed cell, 3 runs (cell with vacuum): from 21 s (27 atoms, 25 k-points, 4 steps) to 1.8 min (36 atoms, 25 k-points, 5 steps) on 16 vCPUs, summing to 2.6 min.", "Our DFT code, r²SCAN single point, 3 runs (cell with vacuum): from 30 s (27 atoms, 64 k-points) to 2.7 min (36 atoms, 49 k-points) on 16 vCPUs (Intel Xeon), summing to 4.5 min.", "Our DFT code, r²SCAN single point, 3 runs (9 atoms): from 73 s (1,088 k-points) to 4.4 min (1,176 k-points) on 4 vCPUs (Intel Xeon), summing to 9.7 min.", "Together these used 3.8 vCPU-hours.", "These runs were for 3 cuts of its faces together."]}}